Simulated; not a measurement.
{"formula": "Ru2Sn3", "space_group": "Pcca", "property": "relaxed structure and formation energy", "method": {"name": "r²SCAN", "program": "dft", "known_error": "On alloys and other crystals with few anions or none in our tests, it missed measured formation enthalpies by 0.05 eV per atom and volumes by 1.5% on average. Its competing phases and elements may have used any of our builds. Put on one zero, their energies agreed within 0.13 meV per atom in nine of ten, but about one magnetic run in fifty ended in another state."}, "notes": ["A learned potential took the relaxation's first steps, and DFT finished it. No distortion of lower symmetry was looked for, except any that an order of spins or orbitals brings, so the crystal may be unstable against one.", "The values with spin–orbit coupling rest on a further run, with no atom moved. All the others leave it out.", "The hull is built from a list of measured and predicted phases of these elements, in the same method. Most of those were relaxed by a learned potential and then loosely by DFT, which in a few left the potential's cell as it was.", "In our tests the cohesive energies of 22 transition metals missed by 0.4 eV per atom on average, and a compound carries its elements' errors in proportion.", "A label such as Ru1 counts that element's sites, in the structure's order.", "The formation energy is relative to hcp Ru and grey Sn.", "r²SCAN puts grey tin, the reference for Sn, about 0.1 eV per atom too far below white tin, the metal (against the real difference in Mehl et al., arXiv:2010.07168). So a metal's formation energy can be about 0.1 eV too high for each Sn atom, as our fit to measured intermetallics also finds, with a wide scatter. That changes its energy above the hull only where elemental Sn is a competing phase."], "caution": "Some of these results are doubtful; see the notes after them.", "structure": {"cell": {"a": 6.187, "b": 6.203, "c": 9.974}, "sites": [["Ru", "4d", 0.25, 0, 0.0631], ["Ru", "4e", 0.25, 0.5, 0.1888], ["Sn", "4c", 0, 0.1552, 0.25], ["Sn", "8f", 0.0838, 0.3023, 0.9175]], "relaxed_in": "r²SCAN", "before_relaxation": {"source": "a guess, made by putting other elements into another crystal's structure, and relaxing or resizing it with learned potentials", "space_group": "Pcca", "cell": {"a": 6.183, "b": 6.193, "c": 9.961}, "sites": [["Ru", "4d", 0.25, 0, 0.0624], ["Ru", "4e", 0.25, 0.5, 0.1883], ["Sn", "4c", 0, 0.1551, 0.25], ["Sn", "8f", 0.0837, 0.3023, 0.9174]]}}, "values": {"formation_energy_eV_per_atom": -0.151, "energy_above_hull_meV_per_atom": 0, "cohesive_energy_eV_per_atom": 4.63, "band_gap_eV": 0.0, "states_at_fermi_level_per_eV_per_atom": null, "unenhanced_sommerfeld_coefficient_mJ_per_K2_per_mol_of_atoms": null, "density_g_per_cm3": 9.69, "volume_Å3_per_atom": 19.14, "magnetic_order": "none", "formation_energy_with_spin_orbit_eV_per_atom": -0.147, "band_gap_with_spin_orbit_eV": 0.0, "states_at_fermi_level_with_spin_orbit_per_eV_per_atom": null, "dimensions_of_bonding": 3, "is_polar": false, "nearest_neighbours_Å": {"Ru–Sn": 2.58}, "neighbours": {"Ru1": "6 Sn (2 at 2.58, 2 at 2.61 and 2 at 2.80 Å)", "Ru2": "8 Sn (6 at 2.63 to 2.79 and 2 at 3.14 Å)", "Sn1": "4 Ru (2 at 2.61 and 2 at 2.71 Å) and 4 Sn (2 at 3.20 and 2 at 3.33 Å)", "Sn2": "5 Ru (4 at 2.58 to 2.80 and 1 at 3.14 Å) and 4 Sn (1 at 3.13, 2 at 3.20 and 1 at 3.33 Å)"}, "shortest_distances_of_other_pairs_Å": {"Ru–Ru": 3.33}, "lowest_mixture_of_other_formulas": [{"formula": "Ru3Sn7", "space_group": "Im-3m", "share_of_atoms": 0.857, "formation_energy_eV_per_atom": -0.166, "structure_is_from": "the Materials Project"}, {"formula": "Ru", "share_of_atoms": 0.143}], "energy_above_that_mixture_meV_per_atom": -9}, "measured": ["Measured at an unlisted temperature, in space group P-4c2: a = 6.172 Å and c = 9.915 Å (Monatshefte für Chemie 95, 1538, 1964; COD 1522877). The relaxed volume is 1.4% larger. The relaxed crystal has another symmetry than the measured one: its cell's shape differs by strains of up to 0.2%, and its atoms are displaced by up to 0.22 Å.", "Measured on Sn3Ru2 (P-4c2): volume 18.88 Å³/atom (diffraction)."], "notes_on_the_results": {"notes": ["Another structure of this formula, a measured one (COD 1522877) in space group P-4c2, is level with the crystal, and has nearly the same volume.", "The relaxed crystal is itself among the listed phases, one built by analogy with a form of Ru₂Ge₃.", "No lower state came from starting with parallel spins.", "It has no gap, as the valence and conduction bands overlap, by at least 0.06 eV.", "With spin–orbit coupling any gap is at most 0.01 eV.", "Its bands, in r²SCAN, touch or overlap only slightly, and that functional can close a real gap.", "No value is given for the states at the Fermi level or the Sommerfeld coefficient, since the states vary too steeply with energy there for an average to describe them."]}, "run_times": {"relaxation_and_ground_state": ["The learned potential PET-MAD, first guess at the structure, which DFT may not use (20 atoms): 16 s on 4 vCPUs (AMD EPYC).", "r²SCAN single point, 2 runs (20 atoms): 13 s (90 k-points, light settings) and 29 s (24 k-points, spin-polarised) on 4 vCPUs (Intel Xeon).", "r²SCAN single point, 3 runs (20 atoms): from 7 s to 19 s (both of those: 90 k-points, spin-polarised, light settings) on 16 vCPUs, summing to 45 s.", "r²SCAN relaxation (20 atoms, 100 k-points, 4 steps): 18 s on 16 vCPUs (Intel Xeon).", "r²SCAN single point with band energies, 4 runs (20 atoms, 120 k-points): from 13 s (bands at 7 k-points) to 83 s (bands at 360 k-points) on 16 vCPUs (Intel Xeon), summing to 2.6 min.", "r²SCAN single point with density of states (20 atoms, 75 k-points, 600-point k-mesh for the density of states): 23 s on 16 vCPUs (Intel Xeon).", "r²SCAN+SOC single point with density of states (20 atoms, 75 k-points, 600-point k-mesh for the density of states): 25 min on 16 vCPUs (Intel Xeon).", "r²SCAN+SOC single point with band energies (20 atoms, 75 k-points, bands at 16 k-points): 67 s on 16 vCPUs (Intel Xeon).", "Together these used 8.1 vCPU-hours."]}}